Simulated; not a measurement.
{"formula": "AgNiF3", "space_group": "Pnma", "property": "effective masses", "method": {"name": "r²SCAN+U without spin–orbit coupling or phonons, as the bare bands' conductivity masses, averaged over each edge's carriers at 300 K", "program": "The DFT code and BoltzTraP2 26.3.1"}, "notes": ["A carrier's mass is the harmonic mean over directions.", "The distance to the next band is the least at one k-point, among the states within 0.1 eV of the edge.", "The moments are held in their order, which a real crystal may have lost at 300 K. Another order, even of nearly the same energy, can halve or double a heavy mass.", "These masses can depend strongly on the U, and with the same U two codes differed by a quarter in one of our tests. Real carriers in such a crystal may hop as small polarons, which are left out.", "The remaining notes are on the crystal's structure and ground state.", "In our tests on five chlorides and bromides, the gap in r²SCAN with a U was up to 1.5 eV too narrow. We have tested no fluoride, whose gap may be several eV too narrow.", "r²SCAN+U can choose the wrong magnetic order, or give one to a crystal that really has none."], "caution": "Some of these results are doubtful; see the notes after them.", "structure": {"cell": {"a": 5.564, "b": 7.849, "c": 5.566}, "sites": [["Ag", "4c", 0.0311, 0.25, 0.4935], ["Ni", "4a", 0, 0, 0], ["F", "4c", 0.4879, 0.25, 0.5759], ["F", "8d", 0.214, 0.5391, 0.7138]], "relaxed_in": "r²SCAN+U (U = 2.4 eV on Ni)", "starting_structure": "a calculated one from the Alexandria database"}, "values": {"electron_mass_mₑ": 0.47, "electron_masses_by_direction_mₑ": {"along c": 0.46, "along b": 0.47, "along a": 0.47}, "electron_density_of_states_mass_mₑ": 0.46, "effective_density_of_conduction_states_at_300_K_per_cm3": 7.9e+18, "conduction_bottom_at": "Γ", "distance_to_the_next_conduction_band_of_its_spin_eV": 1.61, "hole_mass_mₑ": 22, "hole_masses_by_direction_mₑ": {"along b": 12, "along c": 31, "along a": 40}, "hole_density_of_states_mass_mₑ": 15, "effective_density_of_valence_states_at_300_K_per_cm3": 1.5e+21, "valence_top_at": "Γ", "distance_to_the_next_valence_band_of_its_spin_eV": 0.0}, "ground_state": {"method": "r²SCAN+U", "program": "dft", "energy_above_hull_meV_per_atom": 0, "magnetic_order": "antiferromagnetic"}, "notes_on_the_results": {"on_the_method": {"known_error": "We have no test on magnets or on bands as narrow as its holes', whose masses depend strongly on the functional and the U, and whose real carriers often hop as small polarons."}}, "run_times": {"this_property": ["r²SCAN+U single point with band energies, 6 runs (20 atoms, 150 k-points, spin-polarised): from 20 s (bands at 42 k-points) to 65 s (bands at 320 k-points) on 16 vCPUs (AMD EPYC), summing to 4.0 min.", "BoltzTraP2, band interpolation and Boltzmann transport (20 atoms, 30 bands, 483 irreducible k-points): 50 s on 4 vCPUs (AMD EPYC).", "Together these used 67 vCPU-minutes."]}}